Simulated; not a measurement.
{"subject": "A step of wet etching: the Zn–O bond of Zn(OH)(H₂O)₂–OSn(OH)₃, attacked in water by oxalic acid, with 3 further water molecules", "context": "The cluster is a free molecule that stands for one site of an oxide of In, Ga, Zn or Sn, such as IGZO or ITO, with no lattice to hold it. A metal starts with at most four neighbours here, fewer than it has in many solids, and so may react far more easily than its film. Its levels include its uptake of water, which is taken to be fast, so they aren't like for like with a nonmetal's. It can take up only the case's own few waters, which it shares with any second metal, so it may still have too few. The etchant is met in oxalic acid. Clusters and etchants are crossed systematically, so this needn't be a workable etch, and one step's rate isn't a film's etch rate.", "cluster_smiles": "[OH][Sn]([OH])([OH])[O:2][Zn:1]([OH])(<-[OH2])<-[OH2]", "etchant_smiles": "[OH:3]C(=O)C(O)=O", "numbered_atoms": "1 is the centre, 2 leaves it, and 3 or an atom like it attacks. Protons on N, O, S and halogens are free to move, so the names are of the starting forms.", "total_charge": 0, "method": {"search": "A learned potential (OrbMol-v2), with a correction for the solvent that we fitted to DFT, searched at random for the complexes, intermediates and saddles, with protons passing directly or by way of the other molecules. It kept only paths on which the named etchant breaks the named bond, though a water may bind the centre too, and which leave the cluster's other bonds whole. So an attack by another of the molecules, on another bond or on a capping group may be faster. It also left out structures with a further bridge to a metal, which can be much lower. Most of that search ran on a quicker network that we taught to copy the potential, which then refined the lowest. A second search tried more of the waters on each metal, and other ways of sharing them and their protons, at the minima and saddles of the likelier paths, and a third did so again at those that then seemed to decide the barrier. DFT converged those that seemed clearly lower, and ωB97M-V chose among them. B3LYP-D4 binds each of a metal's ligands about 10 kJ/mol more weakly than ωB97M-V. That, and its liking for H₃O⁺, were then allowed for in choosing those forms, the paths and the side wells. All structures are closed shells, so no path by way of radicals, or of the solid's own electrons and holes, was searched.", "structures_and_vibrations": "B3LYP-D4 in PySCF, in a C-PCM continuum of water with SMD's radii (but at least 2 Å for metals), then converged the lowest candidates, followed each saddle downhill to both its ends by relaxations in short steps, and gave the vibrations, by differences of its forces. Its basis is def2-SVP on H to F, and def2-TZVP on heavier atoms without the main groups' f functions, with diffuse functions on N, chalcogens and halogens. Every structure, vibration and energy here is from DFT or beyond. ", "energies": "Final energies are single points by PySCF, in the def2-TZVPD basis with density fitting, in SMD's continuum of water at 25 °C, with SMD18's radii for Br and I and at least 2 Å for each metal. Elements past Kr have def2's scalar-relativistic core potentials, and there is no other relativity, no spin–orbit coupling and no counterpoise correction. The second continuum is C-PCM, with 1.2 times the van der Waals radii (1.32 Å for H, and at least 2.4 Å for metals) and no surface tensions. The values in a vacuum are on the same structures. There most ions with two or more negative charges don't bind their last electrons, which only the basis holds in. CCSD(T) is a composite estimate of its basis limit in a vacuum, with ωB97M-V's solvation energy added: Hartree–Fock in quadruple zeta, MP2's correlation extrapolated from triple and quadruple zeta (both by PySCF), and Psi4's DLPNO-CCSD(T) less its local MP2 in triple zeta, with its normal cut-offs, but for a tight one on pairs and looser ones on triples. The bases are jun-cc-pV(n+d)Z for H, B to F and Al to Cl, cc-pwCVnZ for the d block, and aug-cc-pwCVnZ less its highest diffuse shell for the heavier p block, with core potentials from Cu on. The d block's outer cores and the heavier p block's d shells are correlated, and other cores are frozen. On 14 small reactions of ours, the local approximation was 0.014 eV (0.6% of their mean size) from canonical CCSD(T) on average, and at most 0.04 eV (3%), and bound every complex a little too weakly.", "charges_and_bond_orders": "Charges, Wiberg's bond orders (both in intrinsic atomic orbitals) and frontier levels are ωB97M-V's in SMD. Atoms are numbered by their lines in that point's own structure, and angles are in degrees.", "free_energies": "A free energy adds to each method's energy the zero-point and thermal terms of a rigid rotor and harmonic oscillator, with Grimme's free-rotor entropy for soft modes, at 1 mol/L. Each state is the lowest arrangement that was found for it, with no symmetry number or entropy of conformers, so values are for one bond. Changes of conformer and of hydrogen bonds, the moves of protons away from an intermediate's centre or within the reactants' and products' complexes, and a metal's uptake of water are all taken to be fast.", "barriers_and_rates": "The barrier is the largest rise in free energy along the path, from the separate reactants, their complex, or any intermediate that is reached before that rise's top. B3LYP-D4, with estimated thermal terms, judges which minima off the path are so reached. But where such a minimum seemed deep enough to raise the barrier, and its way in lay within about 30 kJ/mol of that top, ωB97M-V at 25 °C settles it for all methods. Every method's barrier is along the path that is lowest by ωB97M-V, which needn't be its own lowest. Rates are Eyring's, with no tunnelling or recrossing. The continuum is that of pure water at 25 °C at every temperature, which is a rough stand-in for a hot or concentrated bath, and its own entropy is counted in the energy. Bringing molecules together costs a gas's entropy here, so a barrier from the separate reactants probably grows too fast with temperature, by roughly 15 kJ/mol in 100 K, and these rates give no reliable activation energy."}, "known_errors": "These calculations missed their check against measurements, in every method. On 31 measured rates of molecules in water, ωB97M-V's barriers are 13 kJ/mol (17%) off on average, which is over a hundredfold in rate. It orders 49 of 53 clearly different pairs of molecules' rates rightly, but its differences are about as far off as the measured ones are large. Against 19 etch rates of Si, Ge and their compounds, each taken as one site's barrier, it's 27 kJ/mol (30%) off, and orders only 16 of 21 clear pairs rightly, so it doesn't predict selectivities. Its 22 activation energies are 30 kJ/mol (51%) too low on average. No molecule tested an oxidation, fluoride's attack on Si, or any bond of Si or Ge but Si–O, and nothing tested HfO₂, ZrO₂, a low-k film or any III–V compound but AlN. For metals, ωB97M-V's barriers are 15 kJ/mol (29%) too low on average for eight exchanges on dissolved Al and Ga. Against nine etch rates of metals' oxides they are 44 (54%) too low, and order only 8 of 14 clear pairs rightly. In our own tests, three new searches in place of the one, with an earlier and less thorough way of following them up, moved 102 barriers by 4 kJ/mol (6%) on average, 13 of them by over 10, and by at most 26. Converging and vibrating the structures again in a triple-zeta basis on every atom moved 21 smaller cases' barriers by 1.2 kJ/mol (1.4%) on average, and by at most 4. The forces leave out the grid's response. Adding it, on a finer grid, moved 34 structures' free energies by 0.3 kJ/mol on average (0.4% of a typical barrier), and by at most 3.", "separate_reactants": {"about": "The zero of every level is the cluster alone at 1 mol/L, and the etchant together with its waters at 1 mol/L, each in the continuum. Its metal has taken up no more water there, so the other levels include any that it then binds.", "cluster": {"centre": "Zn2", "centre's_charge": 1.55, "centre's_neighbours": [{"atoms": "Zn2–O5", "group": "O(Sn), which leaves", "length_ang": 1.94, "bond_order": 0.2, "charge": -1.22, "hydrogen_bonds_accepted": 0}, {"atoms": "Zn2–O1", "group": "OH", "length_ang": 1.889, "bond_order": 0.28, "charge": -1.2, "hydrogen_bonds_accepted": 0, "angle_from_the_leaving_atom": 133}, {"atoms": "Zn2–O3", "group": "OH₂", "length_ang": 2.127, "bond_order": 0.11, "charge": -0.83, "hydrogen_bonds_accepted": 0, "angle_from_the_leaving_atom": 100}, {"atoms": "Zn2–O4", "group": "OH₂", "length_ang": 2.114, "bond_order": 0.1, "charge": -0.83, "hydrogen_bonds_accepted": 0, "angle_from_the_leaving_atom": 101}], "highest_filled_eV": -10.259, "lowest_empty_eV": -0.176}, "etchant_with_its_waters": {"molecules": "C₂H₂O₄ + 3 H₂O", "highest_filled_eV": -10.812, "imaginary_modes_counted_as_real_per_cm": ["71i"]}}, "mechanism": "binding first: the metal takes a new group, beside its waters or in place of one, and the bond breaks afterwards", "lowest_path_found": [{"point": "the reactants' complex", "molecules": "SnZnH₁₆O₁₀²⁺ + C₂O₄²⁻", "free_energy_at_25_C_kJ_per_mol": {"ωB97M-V": -136.0, "PBE0-D3(BJ)": -125.7, "r²SCAN-D4": -143.8, "LC-ωPBE-D3(BJ)": -133.2, "ωB97M-V in C-PCM": -130.3}, "energy_without_thermal_terms_by_ωB97M-V_kJ_per_mol": -214.2, "centre": "Zn6", "centre's_charge": 1.57, "centre's_neighbours": [{"atoms": "Zn6–O5", "group": "OH(Sn), which leaves", "length_ang": 2.001, "bond_order": 0.16, "charge": -0.97, "hydrogen_bonds_accepted": 0}, {"atoms": "Zn6–O7", "group": "OH₂", "length_ang": 2.096, "bond_order": 0.12, "charge": -0.84, "hydrogen_bonds_accepted": 0, "angle_from_the_leaving_atom": 90}, {"atoms": "Zn6–O8", "group": "OH₂", "length_ang": 2.122, "bond_order": 0.12, "charge": -0.83, "hydrogen_bonds_accepted": 0, "angle_from_the_leaving_atom": 88}, {"atoms": "Zn6–O9", "group": "OH₂", "length_ang": 2.055, "bond_order": 0.14, "charge": -0.82, "hydrogen_bonds_accepted": 0, "angle_from_the_leaving_atom": 134}, {"atoms": "Zn6–O18", "group": "OH₂", "length_ang": 2.073, "bond_order": 0.12, "charge": -0.81, "hydrogen_bonds_accepted": 0, "angle_from_the_leaving_atom": 117}]}, {"point": "saddle 1", "what": "Between the two ends of its descents, Zn6–O12 forms.", "unstable_mode_per_cm": "66i", "that_mode_mostly_changes": ["Zn6–O12"], "free_energy_at_25_C_kJ_per_mol": {"ωB97M-V": -135.8, "PBE0-D3(BJ)": -121.5, "r²SCAN-D4": -141.8, "LC-ωPBE-D3(BJ)": -129.2, "ωB97M-V in C-PCM": -130.3}, "energy_without_thermal_terms_by_ωB97M-V_kJ_per_mol": -211.7, "centre": "Zn6", "centre's_charge": 1.57, "centre's_neighbours": [{"atoms": "Zn6–O5", "group": "OH(Sn), which leaves", "length_ang": 2.021, "bond_order": 0.15, "charge": -0.97, "hydrogen_bonds_accepted": 0}, {"atoms": "Zn6–O7", "group": "OH₂", "length_ang": 2.092, "bond_order": 0.13, "charge": -0.84, "hydrogen_bonds_accepted": 0, "angle_from_the_leaving_atom": 94}, {"atoms": "Zn6–O8", "group": "OH₂", "length_ang": 2.098, "bond_order": 0.12, "charge": -0.83, "hydrogen_bonds_accepted": 0, "angle_from_the_leaving_atom": 92}, {"atoms": "Zn6–O9", "group": "OH₂", "length_ang": 2.122, "bond_order": 0.12, "charge": -0.8, "hydrogen_bonds_accepted": 0, "angle_from_the_leaving_atom": 156}, {"atoms": "Zn6–O12", "group": "O(C)", "length_ang": 2.541, "bond_order": 0.04, "charge": -0.67, "hydrogen_bonds_accepted": 1, "angle_from_the_leaving_atom": 84}, {"atoms": "Zn6–O18", "group": "OH₂", "length_ang": 2.119, "bond_order": 0.11, "charge": -0.81, "hydrogen_bonds_accepted": 0, "angle_from_the_leaving_atom": 104}], "other_imaginary_modes_counted_as_real_per_cm": ["21i"]}, {"point": "intermediate 1", "what": "an intermediate with the bond whole, and a new group other than water on the metal", "molecules": "SnZnC₂H₁₄O₁₃ + H₂O", "free_energy_at_25_C_kJ_per_mol": {"ωB97M-V": -145.2, "PBE0-D3(BJ)": -133.2, "r²SCAN-D4": -150.9, "LC-ωPBE-D3(BJ)": -138.8, "ωB97M-V in C-PCM": -141.8}, "energy_without_thermal_terms_by_ωB97M-V_kJ_per_mol": -230.6, "centre": "Zn6", "centre's_charge": 1.57, "centre's_neighbours": [{"atoms": "Zn6–O5", "group": "OH(Sn), which leaves", "length_ang": 2.016, "bond_order": 0.15, "charge": -0.97, "hydrogen_bonds_accepted": 0}, {"atoms": "Zn6–O7", "group": "OH₂", "length_ang": 2.087, "bond_order": 0.12, "charge": -0.81, "hydrogen_bonds_accepted": 0, "angle_from_the_leaving_atom": 130}, {"atoms": "Zn6–O8", "group": "OH₂", "length_ang": 2.113, "bond_order": 0.12, "charge": -0.83, "hydrogen_bonds_accepted": 0, "angle_from_the_leaving_atom": 89}, {"atoms": "Zn6–O9", "group": "OH₂", "length_ang": 2.061, "bond_order": 0.14, "charge": -0.84, "hydrogen_bonds_accepted": 0, "angle_from_the_leaving_atom": 112}, {"atoms": "Zn6–O12", "group": "O(C)", "length_ang": 2.064, "bond_order": 0.14, "charge": -0.78, "hydrogen_bonds_accepted": 0, "angle_from_the_leaving_atom": 98}]}, {"point": "saddle 2", "what": "Between the two ends of its descents, Zn6–O15 forms.", "unstable_mode_per_cm": "39i", "that_mode_mostly_changes": ["Zn6–O15"], "free_energy_at_25_C_kJ_per_mol": {"ωB97M-V": -142.6, "PBE0-D3(BJ)": -128.1, "r²SCAN-D4": -146.5, "LC-ωPBE-D3(BJ)": -137.3, "ωB97M-V in C-PCM": -146.2}, "energy_without_thermal_terms_by_ωB97M-V_kJ_per_mol": -218.4, "centre": "Zn6", "centre's_charge": 1.57, "centre's_neighbours": [{"atoms": "Zn6–O5", "group": "OH(Sn), which leaves", "length_ang": 2.042, "bond_order": 0.13, "charge": -0.96, "hydrogen_bonds_accepted": 0}, {"atoms": "Zn6–O8", "group": "OH₂", "length_ang": 2.057, "bond_order": 0.14, "charge": -0.84, "hydrogen_bonds_accepted": 0, "angle_from_the_leaving_atom": 91}, {"atoms": "Zn6–O9", "group": "OH₂", "length_ang": 2.07, "bond_order": 0.12, "charge": -0.84, "hydrogen_bonds_accepted": 0, "angle_from_the_leaving_atom": 92}, {"atoms": "Zn6–O10", "group": "O(C)", "length_ang": 2.014, "bond_order": 0.16, "charge": -0.78, "hydrogen_bonds_accepted": 0, "angle_from_the_leaving_atom": 96}, {"atoms": "Zn6–O15", "group": "O(C)", "length_ang": 3.026, "bond_order": 0, "charge": -0.67, "hydrogen_bonds_accepted": 1, "angle_from_the_leaving_atom": 70}, {"atoms": "Zn6–O16", "group": "OH₂", "length_ang": 2.169, "bond_order": 0.1, "charge": -0.8, "hydrogen_bonds_accepted": 0, "angle_from_the_leaving_atom": 179}]}, {"point": "intermediate 2", "what": "an intermediate with the bond whole, and a new group other than water on the metal", "molecules": "SnZnC₂H₁₂O₁₂ + 2 H₂O", "free_energy_at_25_C_kJ_per_mol": {"ωB97M-V": -151.0, "PBE0-D3(BJ)": -140.1, "r²SCAN-D4": -155.6, "LC-ωPBE-D3(BJ)": -146.6, "ωB97M-V in C-PCM": -149.2}, "energy_without_thermal_terms_by_ωB97M-V_kJ_per_mol": -235.5, "centre": "Zn6", "centre's_charge": 1.57, "centre's_neighbours": [{"atoms": "Zn6–O5", "group": "OH(Sn), which leaves", "length_ang": 2.023, "bond_order": 0.14, "charge": -0.98, "hydrogen_bonds_accepted": 0}, {"atoms": "Zn6–O8", "group": "OH₂", "length_ang": 2.09, "bond_order": 0.13, "charge": -0.82, "hydrogen_bonds_accepted": 0, "angle_from_the_leaving_atom": 98}, {"atoms": "Zn6–O9", "group": "OH₂", "length_ang": 2.083, "bond_order": 0.12, "charge": -0.83, "hydrogen_bonds_accepted": 0, "angle_from_the_leaving_atom": 104}, {"atoms": "Zn6–O10", "group": "O(C)", "length_ang": 2.106, "bond_order": 0.11, "charge": -0.72, "hydrogen_bonds_accepted": 1, "angle_from_the_leaving_atom": 93}, {"atoms": "Zn6–O15", "group": "O(C)", "length_ang": 2.018, "bond_order": 0.16, "charge": -0.78, "hydrogen_bonds_accepted": 0, "angle_from_the_leaving_atom": 121}]}, {"point": "saddle 3", "what": "Between the two ends of its descents, Zn6–O5 breaks.", "unstable_mode_per_cm": "56i", "that_mode_mostly_changes": ["O5–Zn6"], "free_energy_at_25_C_kJ_per_mol": {"ωB97M-V": -141.1, "PBE0-D3(BJ)": -125.8, "r²SCAN-D4": -144.2, "LC-ωPBE-D3(BJ)": -133.4, "ωB97M-V in C-PCM": -141.6}, "energy_without_thermal_terms_by_ωB97M-V_kJ_per_mol": -221.5, "centre": "Zn6", "centre's_charge": 1.57, "centre's_neighbours": [{"atoms": "Zn6–O5", "group": "OH(Sn), which leaves", "length_ang": 2.748, "bond_order": 0, "charge": -0.9, "hydrogen_bonds_accepted": 1}, {"atoms": "Zn6–O8", "group": "OH₂", "length_ang": 2.093, "bond_order": 0.12, "charge": -0.83, "hydrogen_bonds_accepted": 0, "angle_from_the_leaving_atom": 63}, {"atoms": "Zn6–O9", "group": "OH₂", "length_ang": 2.065, "bond_order": 0.14, "charge": -0.84, "hydrogen_bonds_accepted": 0, "angle_from_the_leaving_atom": 88}, {"atoms": "Zn6–O10", "group": "O(C)", "length_ang": 2.056, "bond_order": 0.14, "charge": -0.77, "hydrogen_bonds_accepted": 0, "angle_from_the_leaving_atom": 89}, {"atoms": "Zn6–O15", "group": "O(C)", "length_ang": 2.074, "bond_order": 0.12, "charge": -0.72, "hydrogen_bonds_accepted": 1, "angle_from_the_leaving_atom": 78}, {"atoms": "Zn6–O18", "group": "OH₂", "length_ang": 2.091, "bond_order": 0.12, "charge": -0.81, "hydrogen_bonds_accepted": 0, "angle_from_the_leaving_atom": 169}]}, {"point": "the products' complex", "molecules": "ZnC₂H₆O₇ + SnH₈O₆ + H₂O", "free_energy_at_25_C_kJ_per_mol": {"ωB97M-V": -155.3, "PBE0-D3(BJ)": -145.1, "r²SCAN-D4": -160.8, "LC-ωPBE-D3(BJ)": -152.5, "ωB97M-V in C-PCM": -158.6}, "energy_without_thermal_terms_by_ωB97M-V_kJ_per_mol": -223.4, "centre": "Zn6", "centre's_charge": 1.57, "centre's_neighbours": [{"atoms": "Zn6–O5", "group": "OH(Sn), which leaves", "length_ang": 3.702, "bond_order": 0, "charge": -0.88, "hydrogen_bonds_accepted": 1}, {"atoms": "Zn6–O8", "group": "OH₂", "length_ang": 2.052, "bond_order": 0.14, "charge": -0.84, "hydrogen_bonds_accepted": 0}, {"atoms": "Zn6–O9", "group": "OH₂", "length_ang": 2.031, "bond_order": 0.13, "charge": -0.86, "hydrogen_bonds_accepted": 0}, {"atoms": "Zn6–O10", "group": "O(C)", "length_ang": 2.041, "bond_order": 0.15, "charge": -0.77, "hydrogen_bonds_accepted": 0}, {"atoms": "Zn6–O15", "group": "O(C)", "length_ang": 2.089, "bond_order": 0.11, "charge": -0.7, "hydrogen_bonds_accepted": 1}, {"atoms": "Zn6–O17", "group": "OH₂", "length_ang": 2.098, "bond_order": 0.12, "charge": -0.8, "hydrogen_bonds_accepted": 0}]}], "barrier": {"at_25_C_kJ_per_mol": {"ωB97M-V": 9.8, "PBE0-D3(BJ)": 14.3, "r²SCAN-D4": 11.4, "LC-ωPBE-D3(BJ)": 13.2, "ωB97M-V in C-PCM": 7.6}, "range_over_the_methods_kJ_per_mol": 6.7, "that_range_as_percent_of_ωB97M-V's_barrier": 68, "by_ωB97M-V_it_runs": "from intermediate 2 to saddle 3", "its_parts_by_ωB97M-V_kJ_per_mol": {"energy_in_a_vacuum": -39.3, "the_continuum": 53.3, "zero_point_energy": -4.0, "thermal_enthalpy": 0.2, "minus_T_times_entropy": -0.4}, "the_same_rise_by_the_structures'_B3LYP-D4_kJ_per_mol": 21.0}, "rates": [{"celsius": 25, "barrier_by_ωB97M-V_kJ_per_mol": 9.8, "log10_of_the_rate_per_second_with_1_mol_per_L_of_etchant": {"ωB97M-V": 11.1, "PBE0-D3(BJ)": 10.3, "r²SCAN-D4": 10.8, "LC-ωPBE-D3(BJ)": 10.5, "ωB97M-V in C-PCM": 11.5}}, {"celsius": 80, "barrier_by_ωB97M-V_kJ_per_mol": 9.7, "log10_of_the_rate_per_second_with_1_mol_per_L_of_etchant": {"ωB97M-V": 11.4, "PBE0-D3(BJ)": 10.8, "r²SCAN-D4": 11.2, "LC-ωPBE-D3(BJ)": 10.9, "ωB97M-V in C-PCM": 11.8}}], "net_reaction": {"about": "That bond's reaction with the neutral reagent, between separate molecules in the continuum with no explicit water, each at 1 mol/L but for water, which is pure. The form of O=C(O)C(=O)[O][Zn]([OH])(<-[OH2])<-[OH2] that is used has O(C) and OH₂(Zn) in place of the named form's OH(C) and OH(Zn), since none was found that is clearly lower by ωB97M-V. Against eight measured equilibria, ωB97M-V's net reactions are 28 kJ/mol (109%) too favourable for the four in which HF replaces a borate's OH, and 6 (47%) off on average for the rest.", "smiles": "O=C(O)C(=O)O + [OH][Zn](<-[OH2])(<-[OH2])[O][Sn]([OH])([OH])[OH] >> O=C(O)C(=O)[O][Zn]([OH])(<-[OH2])<-[OH2] + [OH][Sn]([OH])([OH])[OH]", "free_energy_at_25_C_kJ_per_mol": {"ωB97M-V": -72.2, "PBE0-D3(BJ)": -75.3, "r²SCAN-D4": -68.8, "LC-ωPBE-D3(BJ)": -76.8, "CCSD(T)": -65.9, "ωB97M-V in C-PCM": -48.1}, "energy_without_thermal_terms_by_ωB97M-V_kJ_per_mol": -53.6}, "other_saddles_or_held_points": {"about": "These are the structures' own B3LYP-D4 energies, with no thermal terms, above the reactants' complex. None is on the paths above.", "list": [{"between": ["intermediate 2", "an intermediate with the bond whole, and a new group other than water on the metal"], "is_a_saddle": true, "energy_kJ_per_mol": 26.9, "changing_bonds_ang": ["O–H 1.10", "O–H 1.36"]}, {"between": ["the products' complex", "intermediate 1"], "is_a_saddle": true, "energy_kJ_per_mol": 40.9, "changing_bonds_ang": ["O–Zn 2.74"]}]}, "starts_in_the_search": 7288, "series": ["Zn(OH)(H₂O)₂ bound to a metal through O, in which what changes is the group that leaves", "Zn(OH)(H₂O)₂–OSn(OH)₃ with each etchant"], "structures_ang": {"the separate cluster": ["O 1.098 -1.063 3.352", "Zn 0.649 -0.524 1.598", "O 0.234 1.559 1.479", "O -1.304 -1.234 1.210", "O 1.498 -0.805 -0.123", "Sn 0.524 -0.113 -1.642", "O 1.264 -0.214 -3.478", "O -1.283 -0.991 -1.502", "O 0.291 1.840 -1.240", "H 2.000 -0.791 3.575", "H 0.158 1.841 0.530", "H -0.598 1.819 1.905", "H -2.008 -0.744 1.663", "H -1.501 -1.165 0.239", "H 1.357 -1.136 -3.773", "H -1.971 -0.546 -2.026", "H -0.407 2.266 -1.766"], "the reactants' complex": ["O 3.874 0.594 -0.169", "Sn 2.162 -0.473 -0.041", "O 3.094 -2.046 -0.899", "O 2.185 -1.023 1.932", "O 1.029 1.157 0.577", "Zn -0.786 1.119 1.417", "O -0.075 -0.139 2.935", "O -1.456 2.388 -0.147", "O -2.471 -0.020 1.123", "O -1.930 -1.658 -4.116", "C -1.414 -1.515 -2.991", "O -0.566 -2.292 -2.449", "C -1.833 -0.296 -2.148", "O -1.041 0.699 -2.143", "O -2.904 -0.372 -1.501", "O 1.532 0.230 -2.058", "O 0.246 -1.552 -0.167", "O -1.219 2.603 2.798", "H 3.776 1.456 0.264", "H 2.468 -2.768 -1.064", "H 2.429 -1.955 2.045", "H -0.675 -0.862 3.176", "H -1.368 1.827 -0.973", "H 1.116 1.909 -0.029", "H -2.699 -0.120 0.157", "H -2.419 -0.921 1.481", "H 0.540 0.408 -2.157", "H -0.636 2.636 3.574", "H 1.775 -0.387 -2.769", "H -2.395 2.624 -0.085", "H -0.066 -1.884 -1.099", "H 0.179 -2.300 0.449", "H -1.240 3.506 2.441", "H 0.786 -0.572 2.637"], "saddle 1": ["O 3.295 -2.698 0.022", "Sn 2.190 -1.043 0.394", "O 3.793 0.111 0.818", "O 1.518 -1.508 2.274", "O 0.960 0.620 0.506", "Zn -1.008 0.828 0.917", "O -1.217 2.600 -0.177", "O -1.031 -0.933 2.057", "O -3.087 0.508 0.635", "O 0.062 0.127 -2.906", "C -1.052 0.144 -2.330", "O -1.335 -0.462 -1.247", "C -2.178 0.977 -2.974", "O -2.459 2.072 -2.401", "O -2.717 0.516 -4.000", "O 2.283 -0.510 -1.751", "O 0.417 -2.153 -0.394", "O -1.047 1.973 2.700", "H 2.737 -3.429 -0.288", "H 4.616 -0.392 0.721", "H 1.757 -2.416 2.519", "H -0.378 3.036 -0.393", "H -1.492 -0.828 2.903", "H 1.280 1.340 -0.058", "H -3.589 1.324 0.473", "H -3.037 0.058 -0.231", "H 1.383 -0.309 -2.192", "H -0.412 1.687 3.377", "H 2.716 -1.191 -2.294", "H -0.092 -1.224 2.270", "H -0.287 -1.513 -0.763", "H -0.026 -2.667 0.301", "H -0.878 2.921 2.570", "H -1.686 2.437 -1.060"], "intermediate 1": ["O -3.504 -0.947 1.431", "Sn -1.616 -1.090 0.729", "O -1.665 -3.080 1.082", "O -0.614 -0.424 2.407", "O 0.211 -1.184 -0.261", "Zn 1.866 -0.035 -0.212", "O 3.875 -0.600 -0.179", "O 1.960 -0.334 1.878", "O 1.420 1.972 -0.060", "O 1.639 0.501 -4.390", "C 1.338 0.382 -3.191", "O 2.158 0.107 -2.250", "C -0.135 0.560 -2.775", "O -0.949 -0.317 -3.160", "O -0.411 1.556 -2.045", "O -2.462 -1.367 -1.311", "O -1.782 1.024 0.122", "O -0.314 2.216 2.044", "H -3.815 -0.030 1.391", "H -0.817 -3.489 0.853", "H -0.944 -0.848 3.215", "H 4.129 -1.244 0.501", "H 1.016 -0.391 2.208", "H 0.161 -1.729 -1.062", "H 0.890 2.167 0.751", "H 0.793 2.092 -0.814", "H -1.958 -0.903 -2.057", "H -0.563 2.880 2.704", "H -3.392 -1.092 -1.379", "H 2.375 0.393 2.368", "H -1.348 1.236 -0.761", "H -1.360 1.633 0.782", "H -0.406 1.323 2.462", "H 4.222 -0.940 -1.020"], "saddle 2": ["O -0.446 3.001 -0.495", "Sn 0.943 1.559 -0.878", "O 2.414 -0.073 -0.965", "O 2.102 2.021 0.985", "O -0.141 0.315 0.353", "Zn -0.958 -1.551 0.213", "O 0.162 0.661 -2.539", "O -0.209 -1.786 -1.688", "O -2.860 -0.782 -0.069", "O -0.576 -2.083 2.117", "C 0.498 -1.863 2.779", "O 0.659 -2.139 3.977", "C 1.656 -1.198 1.996", "O 2.159 -0.156 2.483", "O 1.980 -1.751 0.908", "O -1.795 -3.546 0.042", "O 2.261 2.684 -1.914", "O -2.909 1.854 -0.524", "H -0.304 3.794 -1.036", "H 3.335 0.237 -0.986", "H 2.184 1.208 1.576", "H -0.688 1.063 -2.779", "H -0.096 -0.884 -2.128", "H -1.921 -3.878 -0.862", "H -3.512 -0.995 0.616", "H -2.878 0.213 -0.185", "H -0.768 -2.318 -2.275", "H -1.261 -4.221 0.490", "H -2.027 2.312 -0.502", "H 2.787 3.241 -1.319", "H -3.470 2.348 0.093", "H 1.707 2.722 1.530", "H 2.339 -0.756 -0.206", "H -0.366 0.746 1.190"], "intermediate 2": ["O -2.000 0.579 0.041", "Sn -1.216 -0.825 -1.248", "O -0.356 -2.162 -2.499", "O 0.859 2.231 -2.142", "O 0.641 -0.202 -0.528", "Zn 1.118 0.044 1.422", "O -1.276 -2.314 0.383", "O 1.510 2.096 1.370", "O -0.707 0.474 2.329", "O 0.821 -1.996 1.851", "C 1.888 -2.614 2.198", "O 2.001 -3.829 2.371", "C 3.133 -1.675 2.410", "O 4.188 -2.165 2.824", "O 2.946 -0.440 2.127", "O -1.125 0.698 -2.865", "O -3.087 -1.332 -1.821", "O -0.641 2.935 -0.002", "H -2.970 0.593 0.019", "H 0.600 -2.208 -2.339", "H 1.317 2.882 -2.696", "H -1.442 -3.218 0.066", "H 0.749 2.533 0.901", "H -1.947 1.212 -2.949", "H -1.344 0.509 1.555", "H -1.011 -0.257 2.890", "H 2.306 2.333 0.868", "H -0.380 1.366 -2.738", "H -1.238 2.140 0.000", "H -3.059 -2.014 -2.510", "H -1.190 3.703 0.216", "H 0.391 2.730 -1.431", "H -0.461 -2.353 0.979", "H 0.982 0.546 -1.054"], "saddle 3": ["O -1.727 -0.161 3.078", "Sn -1.214 1.806 -0.284", "O -1.263 1.134 -2.219", "O -0.805 3.777 -0.549", "O 0.724 1.170 -0.242", "Zn 1.417 -1.313 -1.196", "O -1.825 -0.247 0.349", "O 2.251 0.345 -2.165", "O -0.257 -1.246 -2.403", "O 2.935 -1.371 0.190", "C 2.557 -1.568 1.393", "O 3.292 -1.657 2.384", "C 1.005 -1.686 1.587", "O 0.534 -1.662 2.732", "O 0.327 -1.781 0.505", "O -3.199 2.117 -0.054", "O -1.040 2.149 1.959", "O 2.141 -2.987 -2.217", "H -2.187 -0.292 3.921", "H -2.148 1.224 -2.604", "H 0.137 3.904 -0.738", "H -2.155 -0.272 1.275", "H 1.757 0.979 -1.576", "H -3.384 3.069 -0.032", "H -0.936 -1.885 -2.135", "H -0.702 -0.333 -2.362", "H 1.912 0.487 -3.063", "H -1.049 -0.878 0.366", "H 1.474 -3.528 -2.670", "H -0.171 2.469 2.254", "H -1.252 1.344 2.514", "H -0.963 -0.790 3.060", "H 2.664 -3.605 -1.679", "H 1.149 1.286 0.621"], "the products' complex": ["O -2.415 2.256 0.960", "Sn -1.291 1.760 -0.922", "O -0.143 0.928 -2.410", "O -1.161 3.737 -1.363", "O 0.368 1.701 0.274", "Zn 1.892 -1.596 -0.440", "O -1.833 -0.242 -0.166", "O 0.744 -1.493 -2.138", "O 2.481 0.338 -0.252", "O 2.542 -2.614 1.206", "C 1.781 -2.554 2.232", "O 2.022 -3.031 3.345", "C 0.427 -1.797 2.005", "O -0.319 -1.558 2.962", "O 0.206 -1.473 0.788", "O -3.076 1.560 -1.864", "O 3.494 -2.385 -1.542", "O -1.933 0.689 3.012", "H -2.237 3.159 1.274", "H -0.574 1.025 -3.273", "H -0.332 4.107 -1.022", "H -1.059 -0.747 0.253", "H 0.359 -0.556 -2.252", "H -3.285 2.370 -2.355", "H 2.904 0.708 -1.042", "H 1.659 0.913 -0.064", "H -0.018 -2.093 -2.122", "H -2.219 -0.821 -0.843", "H -1.398 -0.136 2.910", "H 3.272 -2.700 -2.434", "H 3.974 -3.114 -1.115", "H -2.226 1.640 1.739", "H -2.754 0.409 3.445", "H 0.150 1.609 1.215"]}, "run_times": ["search by a learned potential (OrbMol-v2) plus a model of solvation (34 atoms): 1,039 s on 32 vCPUs (AMD EPYC).", "convergence of saddles, with the descents to their ends, by B3LYP-D4 in C-PCM water, in PySCF, 10 runs (34 atoms): 650 to 2,188 s each on 16 vCPUs (AMD EPYC, Intel Xeon).", "relaxation of the lowest candidates by B3LYP-D4 in C-PCM water, in PySCF, 15 runs (34 atoms): 253 to 1,683 s each on 16 vCPUs (AMD EPYC, Intel Xeon).", "search by a learned potential (OrbMol-v2) plus a model of solvation, 8 runs (16 to 34 atoms): 75 to 2,592 s each on 16 vCPUs (AMD EPYC, Intel Xeon).", "vibrations by B3LYP-D4 in C-PCM water, in PySCF, 18 runs (34 atoms): 734 to 1,509 s each on 32 vCPUs (AMD EPYC, Intel Xeon).", "def2-TZVPD single points in PySCF, in four functionals in SMD water, and in ωB97M-V also in C-PCM and a vacuum, 19 runs (34 atoms): 813 to 1,261 s each on 16 vCPUs (AMD EPYC, Intel Xeon).", "relaxation of the lowest candidates by B3LYP-D4 in C-PCM water, in PySCF, 3 runs (16 to 17 atoms): 304 to 400 s each on 8 vCPUs (AMD EPYC).", "vibrations by B3LYP-D4 in C-PCM water, in PySCF, 5 runs (16 to 17 atoms): 163 to 449 s each on 16 vCPUs (AMD EPYC, Intel Xeon).", "relaxation of the lowest candidates by B3LYP-D4 in C-PCM water, in PySCF, 5 runs (8 to 17 atoms): 108 to 302 s each on 4 vCPUs (AMD EPYC).", "def2-TZVPD single points in PySCF, in four functionals in SMD water, and in ωB97M-V also in C-PCM and a vacuum, 7 runs (8 to 17 atoms): 79 to 752 s each on 4 vCPUs (AMD EPYC, Intel Xeon).", "search by a learned potential (OrbMol-v2) plus a model of solvation, 2 runs (8 to 9 atoms): 61 to 143 s each on 4 vCPUs (AMD EPYC).", "vibrations by B3LYP-D4 in C-PCM water, in PySCF, 2 runs (8 to 9 atoms): 72 to 149 s each on 4 vCPUs (AMD EPYC, Intel Xeon)."]}